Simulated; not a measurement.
{"formula": "SrLaMgTaO6", "space_group": "Pc", "property": "Pockels effect", "method": {"name": "r²SCAN perturbation theory for χ⁽²⁾, the Raman tensors, the Born charges and the vibrations at Γ, in a clamped cell at 0 K and at low optical frequency", "program": "The DFT code, with our own scripts for combining those by Veithen, Gonze and Ghosez's formula", "known_error": "In our tests on ten bulk crystals with gaps over 1.5 eV in r²SCAN, a main entry was typically 16% from the measured one and 0.6 to 1.3 times it, but three or four times off against films of AlN and GaN, and other entries were rougher."}, "notes": ["r is in Voigt's notation, with x along a, y along b and z normal to both. Symmetry gives the entries that aren't listed, and all change sign in the inverted crystal.", "Each largest value is over all polarisations of the light and directions of the field. The field's sense, which isn't given, is the one that makes r positive, and its parts' signs follow that.", "A field E changes the refractive index n by −n³rE/2.", "The electrons' and the ions' parts are given for the six largest entries only.", "The values leave out spin–orbit coupling.", "The remaining notes are on the crystal's structure and ground state.", "In a wide-gap oxide of Ti, V, Nb, Ta, Mo or W, the gap in r²SCAN is typically 0 to 15% below the measured edge of absorption, by our tests."], "structure": {"cell": {"a": 5.629, "b": 5.666, "c": 9.751, "beta": 125.24}, "sites": [["Sr", "2a", 0, 0.2248, 0], ["La", "2a", 0.4856, 0.2854, 0.4982], ["Mg", "2a", 0.2448, 0.248, 0.7501], ["Ta", "2a", 0.7448, 0.247, 0.2497], ["O", "2a", 0.0004, 0.4804, 0.7882], ["O", "2a", 0.068, 0.0427, 0.2914], ["O", "2a", 0.4407, 0.4652, 0.2169], ["O", "2a", 0.5013, 0.0345, 0.7092], ["O", "2a", 0.5651, 0.2691, 0.0067], ["O", "2a", 0.9074, 0.2355, 0.4943]], "relaxed_in": "r²SCAN", "starting_structure": "a calculated one from the Materials Project"}, "values": {"largest_r_pm_per_V": 5.55, "largest_n3r_pm_per_V": 46.7, "largest_n3r_over_the_permittivity_along_the_field_pm_per_V": 1.85, "of_the_largest_r": {"light_polarised": "at θ = 53° from z and φ = 103° from x", "field": "at θ = 55° from z and φ = 87° from x", "electrons_part_pm_per_V": 0.75, "ions_part_pm_per_V": 4.8, "clamped_permittivity_along_the_field": 25.2, "vibrations_that_give_most": [{"frequency_cm-1": 134, "part_pm_per_V": 2.4, "kinetic_energy": "52% on O and 40% on La"}, {"frequency_cm-1": 129, "part_pm_per_V": 0.97, "kinetic_energy": "63% on La, 16% on O and 11% on Sr"}]}, "r_pm_per_V": {"r42": -4.43, "r23": -4.3, "r13": 3.51, "r51": 3.01, "r11": -1.73, "r31": 1.4, "r62": 1.38, "r53": 1.25, "r33": -1.19, "r21": 0.02}, "electrons_parts_pm_per_V": {"r42": -0.61, "r23": -0.6, "r13": 0.48, "r51": 0.5, "r11": -0.35, "r31": 0.24}, "ions_parts_pm_per_V": {"r42": -3.82, "r23": -3.69, "r13": 3.02, "r51": 2.52, "r11": -1.38, "r31": 1.16}, "refractive_indices_for_light_polarised": {"at θ = 21° from z and φ = 180° from x": 2.033, "along b": 2.036, "at θ = 69° from z and φ = 0° from x": 2.057}}, "ground_state": {"method": "r²SCAN", "program": "dft", "energy_above_hull_meV_per_atom": 0, "magnetic_order": "none"}, "notes_on_the_results": {"notes": ["The electrons' response keeps r²SCAN's own gap, which is about 4.6 eV on its k-mesh, though a mesh can miss the band edges. The cell is clamped, as above its acoustic resonances, so the part that a piezoelectric strain adds is left out.", "The product n³r is largest for about the same light and field as r.", "The ratio of n³r to the clamped permittivity along the field is largest for about the same light and field as r."]}, "run_times": {"this_property": ["r²SCAN DFPT Raman tensors and χ⁽²⁾ with their ground state (20 atoms, 18 k-points, 32-point k-mesh for the density and further k-points of its own for the field's response): 1.7 min on 16 vCPUs (AMD EPYC).", "r²SCAN DFPT Γ-point phonons, permittivity and Born charges with their ground state (20 atoms, 36 k-points, further k-points of its own for the field's response): 65 s on 16 vCPUs (AMD EPYC).", "Together these used 44 vCPU-minutes."]}}